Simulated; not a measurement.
{"formula": "Pa2ICl8", "space_group": "C2/m", "property": "refractive index and optical absorption", "method": {"name": "r²SCAN+rVV10 by independent particles, moved to HSE06's gap, without excitons, local fields, phonons or spin–orbit coupling", "program": "dft", "known_error": "In our test on PbTe, whose gap spin–orbit coupling nearly closes, this method falsely made it a solar cell of 28% efficiency."}, "notes": ["Spin–orbit coupling, which is left out, splits a partly filled f shell, and may change the gap and this spectrum markedly.", "The onsets share the error of HSE06's gap. We have no test on such magnets, and in our tests on four magnetic dioxides of actinides HSE06 missed the measured gap by 0.3 eV on average.", "Coordinates of k are in the reciprocal axes of the conventional cell.", "The remaining notes are on the crystal's structure and ground state.", "Few compounds of Pa have been made, so a missing competing phase is likelier than usual.", "A partly filled 5f shell has several states in r²SCAN, and a calculation can end in one that is up to 0.1 eV per atom above the lowest, with another gap and another ranking of the magnetic orders.", "r²SCAN puts the filled 5f levels of protactinium too high and the empty ones too low, so the real gap may be much wider than r²SCAN's, as it was by 1.5 to 2 eV in our tests of three dioxides.", "With spin–orbit coupling a gap in r²SCAN+rVV10 is usually too narrow, so it needn't be nearer the real one than the gap without.", "r²SCAN+rVV10 can choose the wrong magnetic order, or give one to a crystal that really has none."], "caution": "Some of these results are doubtful; see the notes after them.", "values": {"refractive_index_at_long_wavelengths": 2.19, "electronic_permittivity": 4.79, "refractive_index_at_589_nm": 1.85, "refractive_index_at_589_nm_by_polarisation": {"at 38° from c": 1.62, "at 27° from a": 1.94, "along b": 1.98}, "birefringence_at_long_wavelengths": 0.791, "birefringence_at_589_nm": 0.365, "abbe_number": null, "onset_of_direct_absorption_at_1_per_μm_eV": 0.86, "onset_above_band_gap_eV": 0.02, "onset_of_direct_absorption_at_10_per_μm_eV": 0.86, "direct_absorption_at_589_nm_per_μm": 0.33, "efficiency_of_an_ideal_solar_cell_0.5_μm_thick_by_direct_absorption_percent": 12.0}, "structure": {"cell": {"a": 7.428, "b": 11.282, "c": 9.377, "beta": 100.5}, "sites": [["Pa", "4i", 0.1395, 0, 0.7088], ["I", "2a", 0, 0, 0], ["Cl", "4i", 0.2145, 0, 0.4397], ["Cl", "4i", 0.4732, 0, 0.8127], ["Cl", "8j", 0.1266, 0.222, 0.7029]], "relaxed_in": "r²SCAN+rVV10", "starting_structure": "a calculated one from the Alexandria database"}, "ground_state": {"method": "r²SCAN+rVV10", "program": "dft", "energy_above_hull_meV_per_atom": 96, "magnetic_order": "ferromagnetic", "kind_of_order_is_decided_in_this_method": false}, "notes_on_the_results": {"notes": ["Spin–orbit coupling takes much of r²SCAN+rVV10's gap, so this spectrum, which lacks it, may be far from the real one.", "Every transition is moved up by 0.41 eV, which makes the least direct gap 0.86 eV, as in HSE06. That is also its band gap, to within 0.02 eV.", "The transition across r²SCAN+rVV10's least direct gap, at the zone-boundary point k = (0, 1, 0.5), is weak: its Kane energy 2|p|²/m is 0.11 eV, as a mean over polarisations. No transition at that point up to 3.0 eV higher has a mean Kane energy of 1 eV. But absorption is strong just above that gap, so the transition across the least direct gap doesn't describe the edge.", "Some polarisation reaches 1 per μm at 0.86 eV, and each has done so by 3.38 eV. But they don't all reach it at once until 3.58 eV.", "Up to 8 eV, the mean ε₂, smoothed by 0.1 eV, has peaks of 0.48 at 1.5 eV, 1.6 at 3.7 eV, 2.3 at 4.7 eV and 4.1 at 6.7 eV.", "Light of 589 nm lies above the direct gap, so the index there is the real part of a complex one, which we haven't tested and which can change fast with the wavelength. The mean index rises by 0.1516 from 656 to 486 nm, for an Abbe number of 5.6, which doesn't count, since the crystal absorbs at or near those wavelengths.", "Sunlight (AM1.5G) offers 52.4 mA/cm² above the band gap of 0.84 eV, of which a film 500 nm thick on a mirror, with no reflection at its front, absorbs 24.1. With only the radiative loss of a perfect absorber with that gap, a film's efficiency would be 12.0%.", "In a magnet one shift for all transitions is crude, and those within an ion's own shell, which colour many such crystals, are missing. Local fields would lower the index and the absorption most for light polarised perpendicular to its chains. With Pa, spin–orbit coupling could lower the edge by anything from almost nothing to about 1.2 eV, and no value from this spectrum is corrected for that. If p, d or f levels of Pa and I form a band edge, spin–orbit coupling mixes them, which can brighten a weak or forbidden transition, though not one that parity forbids, and can shrink the spread between polarisations. r²SCAN+rVV10 misplaces the f levels of Pa, so the transitions from or to them are unreliable.", "The remaining notes are on the crystal's structure and ground state.", "The ground state's moments on protactinium are the spins alone, without the orbital moments that spin–orbit coupling brings. The real moments on protactinium, and their order, may be quite different, or they may vanish.", "The magnetic order is undecided, since the lowest states are too close to rank with confidence."]}, "run_times": {"this_property": ["HSE06 single point with band energies (11 atoms, 18 k-points, bands at 5 k-points, spin-polarised): 1.7 min on 16 vCPUs (AMD EPYC).", "PBEsol+U single point (11 atoms, 8 k-points, spin-polarised): 18 s on 4 vCPUs (Intel Xeon).", "HSE06 single point (11 atoms, 18 k-points, spin-polarised): 1.8 min on 16 vCPUs (Intel Xeon).", "r²SCAN+rVV10 single point with independent-particle optics, 2 runs (11 atoms, 240 k-points, spin-polarised): 73 s (1 k-point for the optics, 40 empty bands) and 15 min (90 empty bands, k·p interpolation between the k-points) on 16 vCPUs (Intel Xeon).", "Together these used 5.3 vCPU-hours."]}}